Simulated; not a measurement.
{"formula": "Mg4PdGa", "space_group": "C2/c", "property": "electric field gradients and quadrupole couplings", "method": {"name": "r²SCAN", "program": "our DFT code", "known_error": "In our tests on 74 crystals, 83 quadrupole couplings of various elements lay typically 10% from the measured ones, and within 25% four times in five, though small ones can be far off."}, "notes": ["The gradients are for atoms at rest. Vzz is the tensor's principal value of largest size. A coupling is the size of eQVzz/h, for the isotope's tabulated quadrupole moment Q (Stone, IAEA, INDC(NDS)-0833, 2021). A site's number counts its element's sites in the structure's order.", "The gradient at Pd is what is left of large parts that cancel. In our repeats of gradients over 0.3 × 10²¹ V/m² that passed our other checks, our DFT code's and VASP's sizes differed by over a quarter at 3 of 36 sites of Pd and 12 of 55 of Pt."], "caution": "Some of these results are doubtful; see the notes after them.", "structure": {"cell": {"a": 8.15, "b": 12.104, "c": 5.476, "beta": 115.85}, "sites": [["Mg", "8f", 0.1165, 0.1779, 0.073], ["Mg", "8f", 0.2047, 0.4287, 0.3099], ["Pd", "4e", 0, 0.0049, 0.25], ["Ga", "4e", 0, 0.6291, 0.25]], "relaxed_in": "r²SCAN", "starting_structure": "a calculated one from the Alexandria database"}, "values": {"sites": {"Mg1": {"Vzz_1e21_V_per_m2": -1.58, "asymmetry": 0.12, "isotope": "25Mg", "quadrupole_coupling_size_MHz": 7.61, "highest_NQR_line_MHz": 2.28}, "Mg2": {"Vzz_1e21_V_per_m2": -1.18, "asymmetry": 0.77, "isotope": "25Mg", "quadrupole_coupling_size_MHz": 5.67, "highest_NQR_line_MHz": 1.56}, "Pd": {"Vzz_1e21_V_per_m2": -14.2, "asymmetry": 0.22, "isotope": "105Pd", "quadrupole_coupling_size_MHz": 227, "highest_NQR_line_MHz": 67.5}, "Ga": {"Vzz_1e21_V_per_m2": 6.08, "asymmetry": 0.16, "Vzz_axis": "at 77° to its shortest bond (to Mg)", "isotope": "69Ga", "quadrupole_coupling_size_MHz": 25.1, "highest_NQR_line_MHz": 12.6}}}, "ground_state": {"method": "r²SCAN", "program": "our DFT code", "energy_above_hull_meV_per_atom": 63, "magnetic_order": "none"}, "notes_on_the_results": {"notes": ["By Löwdin's projections, Ga's p orbital along the axis of Vzz holds 1.15 electrons, and the two across it 1.26 each on average. These counts move charge from anions to cations, so they compare only between sites with like neighbours, and to about 0.03 electron. In our tests an imbalance of under 0.2 electron followed the gradient poorly.", "At Mg1, Mg2 and Pd, a coarser mesh of k-points may change the gradient by up to a quarter, or by 0.04 × 10²¹ V/m² where it is small.", "The remaining notes are on the crystal's structure and ground state.", "The crystal lies 63 meV per atom above another structure of this formula, one from Alexandria in space group I422."]}, "run_times": {"this_property": ["Our DFT code, r²SCAN single point with electric field gradients, 2 runs (12 atoms): 33 s (360 k-points) and 37 s (840 k-points) on 16 vCPUs (Intel Xeon).", "Our DFT code, r²SCAN single point (12 atoms, 360 k-points): 28 s on 16 vCPUs (Intel Xeon).", "Together these used 26 vCPU-minutes."]}}